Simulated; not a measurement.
{"formula": "Bi2TeS5", "space_group": "Cmcm", "property": "band gap under pressure", "method": {"name": "r²SCAN+rVV10, from cells of slightly less and more volume with the shape and atoms relaxed, at 0 K", "program": "dft", "known_error": "In our tests of r²SCAN on nine mostly stiff crystals without moments, the gap's dE/d ln V was on average 1.0 eV from the measured one and its dE/dP 7 meV per GPa, though a soft crystal's error per GPa can be many times that."}, "notes": ["Its molecules, chains or layers are only weakly bound to one another, so the modulus, and any slope per GPa, is rough.", "The remaining notes are on the crystal's structure and ground state.", "The ground state's two gaps alone don't show whether spin–orbit coupling has inverted the bands.", "Without spin–orbit coupling, the gap in r²SCAN+rVV10 of a compound of Pb, Bi or Po can be far wider than the real one, as it is in PbTe and Bi₂Te₃."], "caution": "Some of these results are doubtful; see the notes after them.", "values": {"gap_slope_with_pressure_meV_per_GPa": -207, "gap_slope_with_log_volume_eV": 5.0, "least_direct_gap_slope_with_log_volume_eV": 5.81, "hydrostatic_bulk_modulus_GPa": 24.2}, "structure": {"cell": {"a": 5.502, "b": 13.951, "c": 12.69}, "sites": [["Bi", "8f", 0, 0.1678, 0.0675], ["Te", "4c", 0, 0.8341, 0.25], ["S", "4c", 0, 0.2904, 0.25], ["S", "8f", 0, 0.0522, 0.6133], ["S", "8f", 0, 0.3144, 0.5579]], "relaxed_in": "r²SCAN+rVV10", "starting_structure": "a calculated one from the Alexandria database"}, "ground_state": {"method": "r²SCAN+rVV10", "program": "dft", "energy_above_hull_meV_per_atom": 122, "band_gap_eV": 0.42, "band_gap_with_spin_orbit_eV": 0.37, "magnetic_order": "none"}, "notes_on_the_results": {"notes": ["With 2% less and more volume (steps of 0.02 in ln V), and the shape and atoms relaxed, the pressure changes by +0.51 and −0.46 GPa, which is a bulk modulus of 24.2 GPa. Each 1% of volume changes a by 0.10%, b by 0.75% and c by 0.15%.", "The r²SCAN+rVV10 gap changes by −103 meV when squeezed and by +97 meV when stretched, so dE/d ln V is 5.00 eV and dE/dP is −206.6 meV per GPa.", "The least direct gap changes by −119 meV when squeezed and by +114 meV when stretched, so its dE/d ln V is 5.81 eV and its dE/dP is −240.1 meV per GPa.", "A small strain leads to a lower energy, so the structure may be unstable, and these results are for it with its symmetry kept.", "Spin–orbit coupling may invert the bands, and these values, which leave it out, could then be far off."]}, "run_times": {"this_property": ["r²SCAN+rVV10 relaxation in a fixed cell, 6 runs (16 atoms, 80 k-points): from 18 s (3 steps) to 42 s (7 steps) on 16 vCPUs (AMD EPYC), summing to 2.8 min.", "r²SCAN+rVV10 single point with band energies, 3 runs (16 atoms, 48 k-points, bands at 24 k-points): 8 to 11 s each on 16 vCPUs (AMD EPYC), summing to 29 s.", "Together these used 53 vCPU-minutes."]}}